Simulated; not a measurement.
{"material": "amorphous SiO₂/largely crystalline HfO₂ with an oxide layer of 75% Ge and 25% B", "family": "dipole layers between amorphous silica and largely crystalline hafnia", "design": {"dopant": "Ge", "codopant": "B", "share": 25}, "added_cations_1e14_per_cm2": {"B": 1.81, "Ge": 5.44}, "method": "Learned potentials made this structure. NEP89 quenched the two films, and PET-MAD relaxed them, and then, with every mass set to 25 u, melted the middle of the stack at 5000 K, held it at 3200 K for 4.5 ps, cooled it to 1400 K in 9 ps and then to 100 K, and relaxed it. r²SCAN at 500 eV (PAW, Γ point, dipole correction) then relaxed it for up to 12 steps, towards 0.12 eV/Å. Atoms tagged 0 stayed where the potentials put them, and those tagged 2 moved as one body. The undoped stacks' and crystalline oxides' values were calculated beforehand in the DFT code, with the same PAW files. A threshold shift is the vacuum step of a blank, which is the same stack with a layer of HfO₂, less this stack's.", "check_against_measurements": "This method missed its check: for six elements, differences between mean shifts were 0.32 V off, where 0.25 was allowed and predicting no change gives 0.44. That supports a large change's direction, and not its size. The other quantities are unchecked. No measured shift was compared for B. No measured shift was compared for Ge.", "limits": "There is no silicon channel, gate metal or fixed charge, and the layer was put at the interface by hand. The potentials have no explicit long-range electrostatics. PET-MAD's energies favour large dipoles more than r²SCAN's do, so it probably exaggerates differences between layers. The slab's free faces can set its gap. The melt's height is fixed by an assumed volume for each oxide, which the added thickness mostly repeats.", "note": "This is one small glass. Its step scatters from glass to glass by 0.6 to 1.2 V, depending on the layer, so only the mean of many is a prediction. A state's shares are as the DFT code divides it among the atoms, and another division would give other shares.", "zero_of_the_shifts": "The blank only adds HfO₂ to HfO₂, which should shift nothing, yet its vacuum step lies 0.26 ± 0.05 V from that of the stack with no layer, for an unknown cause. So the zero of these shifts is unsure by about that much, and those from the blank were mostly more negative than the measured ones. This layer's mean shift is negative from the blank and positive from the stack with no layer, so the calculation doesn't show which way it moves a threshold.", "threshold_shift_of_all_cells_V": {"mean": -0.161, "standard_error": 0.087, "cells": 124, "mean_from_the_stack_with_no_layer": 0.099}, "r2SCAN": {"vacuum_step_hafnia_less_silica_eV": -3.107, "slab_gap_eV": 2.705, "highest_filled_state_shares": {"O": 0.97, "Si": 0.03, "Hf": 0.01, "Ge": 0.0, "B": 0.0}, "lowest_empty_state_shares": {"O": 0.5, "Si": 0.0, "Hf": 0.26, "Ge": 0.24, "B": 0.0}, "threshold_shift_V": 1.249, "largest_force_left_eV_per_angstrom": 0.455, "dopants": {"B": {"effective_coordination_number": 2.93, "oxygen_bond_angstrom": 1.374, "share_of_its_oxygens_on_Si": 0.17, "share_of_its_oxygens_on_Hf": 0.5}, "Ge": {"effective_coordination_number": 4.34, "oxygen_bond_angstrom": 1.795, "share_of_its_oxygens_on_Si": 0.12, "share_of_its_oxygens_on_Hf": 0.79}}, "Si_O_Si_bridges": 43, "oxygens_on_one_Si": 10, "O_O_bonds": 0}, "structure_from_the_learned_potentials": {"cell_angstrom": [10.5, 10.5, 29.0], "elements": "O O Si O Si O O O O O Si Si O O O O O O O Si O O Si O O O O O Si O O O O Si O Si O Si O O Si O O O Si O O O Si O Si Si Si Si Si O O O O O O O O O Si Si Si Si O Si O Si Hf O O O Hf Hf O O O O O O Hf Hf O O O O O O O O O O O O O O O Hf Hf O O Hf Hf O O Hf Hf O O O Hf O O Hf Hf Hf O Hf O O O O O Hf O O Hf Hf O Hf O O O O Hf Hf O O Hf Hf O Ge B O O O O O O O Ge O O Ge O Ge O Ge O O B O Ge", "tags": "00010011011110000011101100110101000001010110010010111111110011111000000011221221212122212111122122222211211112222122112211212112221121111212111211111111111111111111111", "positions_angstrom": [[3.497, 2.172, 6.244], [4.709, 10.22, 8.571], [0.591, 2.062, 8.606], [7.491, 2.623, 9.273], [2.102, 1.363, 6.254], [1.678, 7.81, 5.146], [0.779, 2.064, 10.19], [2.844, 3.482, 10.97], [9.574, 1.588, 8.262], [8.292, 0.554, 10.602], [6.815, 4.008, 9.739], [8.604, 6.136, 11.188], [5.47, 3.751, 10.618], [1.025, 2.388, 5.588], [9.637, 4.157, 6.337], [4.038, 8.484, 5.798], [7.383, 0.137, 8.213], [5.687, 0.768, 6.404], [4.384, 8.025, 11.096], [4.119, 4.453, 11.154], [10.072, 6.07, 10.387], [10.448, 8.305, 8.879], [4.64, 0.999, 9.562], [7.758, 4.822, 10.765], [1.365, 6.654, 7.526], [8.922, 6.267, 7.957], [8.131, 7.421, 10.204], [2.274, 7.781, 9.802], [2.509, 8.99, 5.904], [6.297, 9.883, 15.442], [2.26, 10.498, 5.379], [3.17, 1.031, 10.156], [4.19, 7.248, 8.175], [8.236, 1.189, 9.081], [9.948, 6.637, 5.611], [6.011, 10.142, 7.545], [7.526, 5.428, 5.917], [3.794, 7.224, 9.791], [5.747, 3.474, 6.319], [4.691, 1.409, 16.883], [4.978, 2.168, 6.858], [7.501, 7.89, 14.592], [2.737, 4.602, 15.05], [4.911, 2.234, 8.501], [9.001, 5.64, 6.466], [4.109, 4.872, 12.701], [5.216, 6.1, 6.279], [1.629, 1.094, 7.802], [2.197, 2.021, 10.968], [0.963, 3.523, 7.966], [3.829, 8.226, 12.649], [9.433, 7.093, 9.245], [10.354, 0.317, 14.764], [2.372, 0.373, 13.549], [6.485, 9.023, 13.97], [3.864, 5.671, 10.137], [3.377, 9.763, 12.924], [1.949, 1.39, 12.386], [6.573, 4.87, 8.372], [2.074, 9.091, 7.457], [9.029, 10.005, 15.11], [5.686, 0.796, 10.769], [6.926, 10.037, 12.771], [9.236, 9.605, 17.899], [7.045, 0.746, 11.659], [6.244, 4.941, 6.764], [4.938, 7.596, 6.806], [1.471, 7.997, 8.452], [6.199, 8.6, 7.079], [1.042, 6.544, 5.928], [1.518, 5.007, 5.644], [0.704, 3.779, 6.363], [9.786, 9.031, 19.653], [4.737, 2.614, 19.765], [6.371, 6.554, 22.039], [9.871, 4.031, 21.849], [6.197, 3.947, 19.792], [8.121, 5.439, 22.331], [8.116, 9.318, 23.785], [8.071, 0.001, 20.109], [6.371, 4.03, 21.847], [7.907, 2.66, 19.747], [2.87, 6.553, 22.04], [8.653, 6.989, 16.645], [4.62, 5.44, 22.331], [1.119, 0.191, 22.317], [8.124, 6.879, 23.851], [7.206, 2.243, 12.275], [9.87, 1.31, 22.031], [10.172, 4.751, 18.268], [7.948, 7.972, 19.976], [8.958, 3.782, 13.796], [7.677, 2.272, 17.169], [4.618, 9.319, 23.789], [4.62, 6.878, 23.854], [1.251, 5.17, 20.206], [6.368, 9.282, 21.835], [4.619, 4.065, 23.8], [9.871, 6.556, 22.029], [4.618, 1.623, 23.846], [9.871, 9.285, 21.833], [6.371, 8.028, 23.421], [1.599, 5.459, 13.716], [4.307, 8.014, 19.348], [2.87, 9.28, 21.835], [8.588, 5.941, 14.711], [9.978, 3.515, 19.869], [8.167, 5.151, 20.19], [6.623, 8.02, 17.916], [1.119, 5.439, 22.33], [9.871, 8.027, 23.416], [1.121, 4.065, 23.802], [1.12, 1.622, 23.848], [10.112, 7.195, 19.042], [2.87, 8.028, 23.422], [2.869, 1.306, 22.029], [6.828, 0.144, 17.907], [4.264, 6.183, 18.05], [9.87, 2.772, 23.429], [6.37, 2.772, 23.427], [6.282, 5.37, 18.351], [3.373, 2.743, 16.091], [8.119, 4.065, 23.803], [5.201, 8.108, 13.564], [2.868, 4.029, 21.846], [1.955, 2.449, 17.625], [8.058, 4.464, 16.177], [4.618, 0.19, 22.315], [1.115, 6.878, 23.851], [6.37, 1.306, 22.033], [6.316, 9.18, 19.519], [2.979, 3.522, 19.713], [8.12, 1.623, 23.849], [7.989, 8.894, 16.429], [4.513, 10.334, 20.162], [6.887, 1.811, 14.772], [3.483, 4.353, 17.919], [1.119, 9.318, 23.788], [4.756, 5.263, 14.621], [8.12, 0.193, 22.316], [0.602, 0.514, 16.215], [5.046, 3.625, 15.552], [8.008, 6.454, 18.541], [2.87, 2.772, 23.425], [8.68, 6.386, 12.734], [6.239, 1.119, 16.243], [10.141, 3.041, 13.643], [9.895, 1.587, 18.72], [1.419, 9.547, 19.788], [1.198, 2.623, 20.174], [4.493, 5.183, 20.219], [2.929, 1.344, 14.727], [2.753, 7.116, 13.161], [4.663, 6.49, 16.178], [0.856, 6.012, 18.693], [9.848, 2.953, 16.366], [0.704, 3.742, 13.197], [3.14, 9.19, 19.988], [2.247, 6.773, 18.07], [0.39, 1.848, 17.246], [1.018, 10.046, 13.944], [7.278, 3.169, 13.748], [6.686, 4.828, 13.904], [10.069, 1.707, 13.951], [8.531, 3.289, 16.552], [0.062, 6.047, 14.712], [8.096, 1.223, 18.696]]}, "structure_after_r2SCAN": {"cell_angstrom": [10.5, 10.5, 29.0], "elements": "O O Si O Si O O O O O Si Si O O O O O O O Si O O Si O O O O O Si O O O O Si O Si O Si O O Si O O O Si O O O Si O Si Si Si Si Si O O O O O O O O O Si Si Si Si O Si O Si Hf O O O Hf Hf O O O O O O Hf Hf O O O O O O O O O O O O O O O Hf Hf O O Hf Hf O O Hf Hf O O O Hf O O Hf Hf Hf O Hf O O O O O Hf O O Hf Hf O Hf O O O O Hf Hf O O Hf Hf O Ge B O O O O O O O Ge O O Ge O Ge O Ge O O B O Ge", "tags": "00010011011110000011101100110101000001010110010010111111110011111000000011221221212122212111122122222211211112222122112211212112221121111212111211111111111111111111111", "positions_angstrom": [[3.497, 2.172, 6.244], [4.709, 10.22, 8.571], [0.591, 2.062, 8.606], [7.486, 2.613, 9.249], [2.102, 1.363, 6.254], [1.678, 7.81, 5.146], [0.816, 2.063, 10.203], [2.899, 3.44, 11.059], [9.574, 1.588, 8.262], [8.318, 0.571, 10.602], [6.877, 4.015, 9.725], [8.865, 5.971, 11.147], [5.517, 3.8, 10.582], [1.025, 2.388, 5.588], [9.637, 4.157, 6.337], [4.038, 8.484, 5.798], [7.383, 0.137, 8.213], [5.687, 0.768, 6.404], [4.479, 7.917, 11.046], [4.138, 4.46, 11.045], [10.226, 5.922, 10.202], [10.448, 8.305, 8.879], [4.657, 0.995, 9.548], [7.883, 4.745, 10.764], [1.365, 6.654, 7.526], [8.922, 6.267, 7.957], [8.306, 7.316, 10.322], [2.29, 7.819, 9.805], [2.509, 8.99, 5.904], [6.599, 9.699, 15.365], [2.26, 10.498, 5.379], [3.182, 1.02, 10.115], [4.19, 7.248, 8.175], [8.236, 1.189, 9.081], [9.948, 6.637, 5.611], [6.011, 10.142, 7.545], [7.526, 5.428, 5.917], [3.778, 7.193, 9.756], [5.747, 3.474, 6.319], [5.326, 1.592, 16.753], [4.978, 2.168, 6.858], [7.81, 7.784, 14.415], [3.27, 4.603, 15.001], [4.911, 2.234, 8.501], [9.001, 5.64, 6.466], [4.219, 5.023, 12.551], [5.216, 6.1, 6.279], [1.629, 1.094, 7.802], [2.237, 1.983, 10.971], [0.963, 3.523, 7.966], [4.036, 8.157, 12.613], [9.501, 7.046, 9.228], [10.75, 0.189, 14.762], [2.721, 0.32, 13.512], [6.719, 8.879, 13.856], [3.743, 5.621, 10.026], [3.765, 9.733, 12.903], [2.122, 1.284, 12.383], [6.573, 4.87, 8.372], [2.074, 9.091, 7.457], [9.454, 9.804, 15.036], [5.697, 0.78, 10.756], [7.0, 9.966, 12.692], [9.54, 9.683, 17.786], [7.058, 0.749, 11.643], [6.244, 4.941, 6.764], [4.938, 7.596, 6.806], [1.471, 7.997, 8.452], [6.199, 8.6, 7.079], [1.042, 6.544, 5.928], [1.518, 5.007, 5.644], [0.704, 3.779, 6.363], [10.321, 9.01, 19.472], [5.221, 2.513, 19.718], [6.938, 6.468, 21.844], [10.438, 3.945, 21.655], [6.737, 3.768, 19.604], [8.688, 5.353, 22.137], [8.684, 9.232, 23.59], [8.592, -0.093, 19.974], [6.938, 3.944, 21.653], [8.422, 2.498, 19.418], [3.438, 6.467, 21.846], [9.06, 6.864, 16.472], [5.187, 5.354, 22.136], [1.686, 0.105, 22.122], [8.691, 6.793, 23.657], [7.121, 2.238, 12.281], [10.437, 1.224, 21.836], [10.558, 4.861, 18.203], [8.575, 7.856, 19.794], [9.172, 3.59, 13.677], [8.411, 1.932, 16.914], [5.185, 9.233, 23.594], [5.188, 6.792, 23.66], [1.892, 5.241, 20.008], [6.935, 9.196, 21.641], [5.186, 3.979, 23.606], [10.438, 6.47, 21.835], [5.186, 1.537, 23.651], [10.438, 9.199, 21.639], [6.938, 7.942, 23.227], [1.961, 5.333, 13.71], [4.788, 7.939, 19.153], [3.438, 9.194, 21.64], [8.987, 5.752, 14.599], [10.408, 3.435, 19.662], [8.721, 4.989, 20.048], [7.079, 7.831, 17.841], [1.686, 5.353, 22.135], [10.438, 7.941, 23.222], [1.688, 3.979, 23.607], [1.687, 1.536, 23.653], [10.79, 7.302, 18.702], [3.438, 7.942, 23.228], [3.437, 1.22, 21.835], [7.211, 0.021, 17.788], [4.921, 6.101, 17.861], [10.438, 2.686, 23.235], [6.937, 2.686, 23.233], [6.908, 5.216, 18.195], [3.956, 2.764, 15.862], [8.686, 3.979, 23.609], [5.45, 7.892, 13.48], [3.436, 3.943, 21.652], [2.575, 2.415, 17.467], [8.481, 4.196, 16.043], [5.186, 0.104, 22.121], [1.683, 6.792, 23.657], [6.937, 1.22, 21.839], [6.854, 9.072, 19.37], [3.53, 3.491, 19.481], [8.687, 1.537, 23.655], [8.337, 8.723, 16.25], [5.083, 10.234, 19.988], [7.442, 1.563, 14.672], [4.284, 4.201, 17.678], [1.686, 9.232, 23.593], [5.192, 5.354, 14.297], [8.687, 0.107, 22.122], [0.99, 0.399, 16.214], [5.514, 3.389, 14.69], [8.612, 6.305, 18.406], [3.437, 2.686, 23.231], [9.219, 6.18, 12.664], [6.764, 0.945, 16.13], [10.391, 2.912, 13.652], [10.518, 1.457, 18.654], [1.969, 9.569, 19.639], [1.707, 2.702, 19.948], [5.066, 5.114, 20.016], [3.325, 1.306, 14.663], [2.936, 7.131, 13.208], [5.317, 6.358, 15.999], [1.431, 5.995, 18.485], [10.492, 3.01, 16.415], [0.988, 3.628, 13.285], [3.676, 9.141, 19.798], [2.862, 6.517, 17.731], [1.004, 1.791, 17.176], [1.434, 9.933, 13.97], [7.367, 3.098, 13.796], [7.11, 4.912, 13.787], [10.396, 1.592, 14.037], [9.122, 3.095, 16.418], [0.462, 5.872, 14.754], [8.752, 0.942, 18.428]]}, "run_times": ["melt and quench of 2 cells with the learned potential PET-MAD, 64 runs (167 atoms): 2,628 to 5,734 s each on 4 vCPUs (AMD EPYC, Intel Xeon).", "r²SCAN relaxation, 127 runs (167 atoms): 89 to 947 s each on 16 vCPUs (AMD EPYC, Intel Xeon).", "HSE06 single point, 4 runs (167 atoms): 550 to 1,149 s each on 16 vCPUs (AMD EPYC, Intel Xeon)."]}